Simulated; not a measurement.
{"material": "amorphous SiO₂/largely crystalline HfO₂ with an oxide layer of 50% P and 50% U", "family": "dipole layers between amorphous silica and largely crystalline hafnia", "design": {"dopant": "U", "codopant": "P", "share": 50}, "added_cations_1e14_per_cm2": {"P": 3.63, "U": 3.63}, "method": "Learned potentials made this structure. NEP89 quenched the two films, and PET-MAD relaxed them, and then, with every mass set to 25 u, melted the middle of the stack at 5000 K, held it at 3200 K for 4.5 ps, cooled it to 1400 K in 9 ps and then to 100 K, and relaxed it. r²SCAN at 500 eV (PAW, Γ point, dipole correction) then relaxed it for up to 12 steps, towards 0.12 eV/Å. Atoms tagged 0 stayed where the potentials put them, and those tagged 2 moved as one body. The undoped stacks' and crystalline oxides' values were calculated beforehand in the DFT code, with the same PAW files. A threshold shift is the vacuum step of a blank, which is the same stack with a layer of HfO₂, less this stack's. In trials with P alone, no chain of bonds joined the silica to the hafnia in 3 of 16 cells. The shift of such a cell is that of two separate faces with the oxide between them, and not of a bonded gate stack.", "check_against_measurements": "This method missed its check: for six elements, differences between mean shifts were 0.32 V off, where 0.25 was allowed and predicting no change gives 0.44. That supports a large change's direction, and not its size. The other quantities are unchecked. No measured shift was compared for P. No measured shift was compared for U.", "limits": "There is no silicon channel, gate metal or fixed charge, and the layer was put at the interface by hand. The potentials have no explicit long-range electrostatics. PET-MAD's energies favour large dipoles more than r²SCAN's do, so it probably exaggerates differences between layers. The slab's free faces can set its gap. The melt's height is fixed by an assumed volume for each oxide, which the added thickness mostly repeats.", "note": "This is one small glass. Its step scatters from glass to glass by 0.6 to 1.2 V, depending on the layer, so only the mean of many is a prediction. A state's shares are as the DFT code divides it among the atoms, and another division would give other shares.", "zero_of_the_shifts": "The blank only adds HfO₂ to HfO₂, which should shift nothing, yet its vacuum step lies 0.26 ± 0.05 V from that of the stack with no layer, for an unknown cause. So the zero of these shifts is unsure by about that much, and those from the blank were mostly more negative than the measured ones.", "threshold_shift_of_all_cells_V": {"mean": -0.467, "standard_error": 0.073, "cells": 119, "mean_from_the_stack_with_no_layer": -0.19}, "r2SCAN": {"vacuum_step_hafnia_less_silica_eV": -1.105, "slab_gap_eV": 1.332, "highest_filled_state_shares": {"O": 0.93, "Si": 0.0, "Hf": 0.04, "U": 0.02, "P": 0.0}, "lowest_empty_state_shares": {"O": 0.09, "Si": 0.0, "Hf": 0.0, "U": 0.9, "P": 0.0}, "threshold_shift_V": -0.521, "largest_force_left_eV_per_angstrom": 0.079, "dopants": {"P": {"effective_coordination_number": 3.97, "oxygen_bond_angstrom": 1.54, "share_of_its_oxygens_on_Si": 0.0, "share_of_its_oxygens_on_Hf": 0.88}, "U": {"effective_coordination_number": 3.66, "oxygen_bond_angstrom": 1.945, "share_of_its_oxygens_on_Si": 0.11, "share_of_its_oxygens_on_Hf": 0.63}}, "Si_O_Si_bridges": 44, "oxygens_on_one_Si": 8, "O_O_bonds": 0}, "structure_from_the_learned_potentials": {"cell_angstrom": [10.5, 10.5, 31.0], "elements": "O Si O O O O O O O O O O O Si Si Si O O Si Si O O O O Si Si O Si Si O Si O Si O O O O Si O Si Si O O O Si O O O O O Si O O O O O O O Si O Si O Si O O Si Si Si Si O O O O Hf O O O Hf O O O Hf O O Hf O O Hf Hf O O Hf O O O O Hf O O O O Hf Hf O Hf O Hf Hf O Hf O O O Hf O O Hf O O Hf O O O Hf Hf O Hf O O O O Hf Hf O O Hf O O O O O Hf O O O U U O O O O O O O O P P O O O O O O O O O O P O O P U O U", "tags": "100110001110111100110010000011100110110001111101011010011110000111001100121121222111221122211111122121222221211212221121221121112212211221112221111111111111111111111111111111", "positions_angstrom": [[9.47, 0.454, 17.185], [8.002, 7.991, 6.302], [7.133, 3.147, 7.673], [7.998, 6.489, 9.699], [1.172, 6.286, 10.772], [8.863, 3.274, 5.765], [6.727, 7.056, 5.915], [1.797, 2.548, 8.752], [9.633, 7.119, 12.292], [4.366, 5.699, 13.161], [3.308, 7.803, 10.189], [3.029, 1.208, 6.838], [0.789, 8.939, 12.061], [7.535, 10.427, 13.243], [9.708, 3.533, 11.968], [3.074, 6.056, 14.097], [7.755, 9.486, 5.64], [6.931, 1.698, 5.416], [4.802, 4.953, 11.766], [4.844, 9.874, 12.423], [6.109, 5.636, 8.048], [7.339, 0.576, 7.776], [10.288, 3.495, 10.444], [2.779, 5.827, 8.654], [5.842, 5.8, 6.461], [6.678, 1.872, 8.543], [9.803, 2.257, 8.221], [6.895, 0.259, 6.218], [4.501, 8.795, 9.665], [2.615, 4.74, 14.872], [0.474, 6.203, 12.229], [10.271, 7.116, 8.433], [10.006, 3.238, 6.902], [2.344, 2.66, 12.499], [5.481, 3.473, 11.983], [5.298, 10.439, 6.22], [5.882, 5.721, 10.834], [6.858, 2.64, 11.644], [10.113, 4.796, 7.348], [2.876, 5.554, 7.054], [8.895, 7.682, 9.091], [6.969, 2.164, 10.091], [8.108, 3.635, 11.968], [8.754, 9.705, 12.464], [9.742, 8.669, 11.749], [10.221, 2.14, 12.696], [8.03, 8.326, 7.887], [4.49, 0.841, 12.95], [1.516, 6.285, 6.469], [6.225, 9.441, 13.212], [1.191, 1.599, 12.117], [4.183, 9.732, 8.386], [7.098, 1.307, 12.507], [0.881, 2.665, 6.253], [4.234, 6.1, 6.33], [9.325, 8.756, 10.192], [3.67, 8.851, 12.807], [5.003, 9.814, 10.819], [2.675, 6.293, 10.164], [3.01, 3.944, 6.86], [10.464, 6.344, 7.009], [6.355, 4.455, 5.646], [4.367, 0.51, 7.423], [10.452, 4.756, 12.691], [0.806, 1.166, 10.581], [6.4, 6.384, 9.462], [2.219, 2.569, 7.172], [7.271, 3.165, 6.06], [0.378, 2.33, 9.483], [5.742, 7.843, 9.296], [9.401, 7.14, 6.003], [5.075, 1.674, 8.326], [3.044, 8.13, 17.629], [9.156, 10.06, 25.156], [6.144, 3.367, 17.357], [3.403, 4.117, 20.539], [5.656, 8.596, 23.763], [8.912, 5.31, 21.571], [2.156, 0.819, 23.576], [2.157, 3.344, 23.764], [7.407, 0.853, 25.532], [5.744, 6.133, 21.351], [0.353, 9.717, 14.995], [7.042, 4.698, 21.709], [7.406, 7.478, 24.052], [3.905, 6.104, 25.524], [0.869, 7.454, 21.653], [2.191, 0.67, 21.532], [2.157, 10.061, 25.157], [3.908, 8.912, 25.584], [9.154, 0.814, 23.573], [1.924, 8.914, 13.696], [6.928, 10.022, 20.971], [7.978, 9.325, 18.361], [0.521, 1.969, 21.911], [0.372, 4.893, 22.047], [3.173, 1.676, 14.119], [3.907, 0.854, 25.527], [2.157, 8.594, 23.765], [8.813, 6.341, 19.843], [5.657, 6.07, 23.571], [2.035, 5.65, 21.372], [3.906, 2.229, 24.057], [9.156, 3.339, 23.768], [5.657, 4.813, 25.153], [7.403, 3.664, 25.582], [3.905, 7.48, 24.054], [5.622, 0.937, 21.475], [7.405, 8.912, 25.579], [5.231, 1.589, 17.454], [0.548, 9.896, 22.048], [0.408, 3.661, 25.582], [7.334, 2.011, 21.928], [5.657, 10.062, 25.156], [9.158, 8.591, 23.764], [0.404, 6.102, 25.532], [7.695, 8.446, 20.18], [8.366, 5.264, 17.396], [9.16, 6.063, 23.572], [3.913, 8.794, 19.578], [2.151, 6.068, 23.574], [3.907, 3.663, 25.582], [4.022, 10.048, 21.127], [2.402, 3.616, 16.482], [0.406, 7.474, 24.058], [5.785, 5.358, 19.246], [9.183, 1.917, 21.152], [1.783, 9.331, 20.099], [0.407, 8.91, 25.584], [7.406, 6.105, 25.524], [9.34, 2.588, 15.306], [2.156, 4.812, 25.156], [7.405, 2.226, 24.058], [0.903, 5.063, 19.624], [1.543, 2.058, 15.443], [0.407, 2.226, 24.056], [5.656, 3.346, 23.762], [5.602, 0.176, 15.998], [3.549, 3.063, 18.171], [7.417, 7.256, 21.889], [5.659, 0.82, 23.575], [9.157, 4.811, 25.156], [0.404, 0.851, 25.528], [2.745, 6.838, 19.544], [1.647, 0.456, 13.189], [4.534, 9.027, 16.056], [5.931, 5.336, 17.365], [1.685, 6.67, 13.289], [4.416, 10.21, 18.237], [3.144, 10.135, 15.149], [5.89, 5.402, 15.585], [2.383, 1.85, 19.89], [5.655, 7.745, 16.861], [3.837, 1.881, 22.054], [0.596, 3.869, 17.273], [8.402, 0.3, 18.245], [0.585, 8.823, 20.974], [3.868, 6.748, 21.882], [5.674, 7.82, 19.937], [9.161, 3.664, 20.27], [9.101, 0.781, 19.557], [4.952, 2.109, 19.782], [0.975, 6.694, 17.614], [3.255, 5.587, 17.395], [4.058, 2.39, 15.82], [3.246, 7.434, 14.964], [9.765, 8.73, 20.264], [3.542, 2.834, 19.719], [7.148, 1.137, 18.06], [3.424, 5.074, 10.938], [2.432, 6.741, 18.005], [9.933, 5.084, 18.439], [8.126, 0.224, 14.692], [10.077, 0.98, 15.143]]}, "structure_after_r2SCAN": {"cell_angstrom": [10.5, 10.5, 31.0], "elements": "O Si O O O O O O O O O O O Si Si Si O O Si Si O O O O Si Si O Si Si O Si O Si O O O O Si O Si Si O O O Si O O O O O Si O O O O O O O Si O Si O Si O O Si Si Si Si O O O O Hf O O O Hf O O O Hf O O Hf O O Hf Hf O O Hf O O O O Hf O O O O Hf Hf O Hf O Hf Hf O Hf O O O Hf O O Hf O O Hf O O O Hf Hf O Hf O O O O Hf Hf O O Hf O O O O O Hf O O O U U O O O O O O O O P P O O O O O O O O O O P O O P U O U", "tags": "100110001110111100110010000011100110110001111101011010011110000111001100121121222111221122211111122121222221211212221121221121112212211221112221111111111111111111111111111111", "positions_angstrom": [[9.319, 0.609, 17.214], [8.002, 7.991, 6.302], [7.133, 3.147, 7.673], [7.986, 6.5, 9.707], [1.143, 6.344, 10.773], [8.863, 3.274, 5.765], [6.727, 7.056, 5.915], [1.797, 2.548, 8.752], [9.591, 7.16, 12.291], [4.319, 5.756, 13.173], [3.295, 7.818, 10.187], [3.029, 1.208, 6.838], [0.695, 9.024, 12.111], [7.449, 10.466, 13.233], [9.669, 3.583, 11.946], [3.029, 6.136, 14.11], [7.755, 9.486, 5.64], [6.931, 1.698, 5.416], [4.76, 5.001, 11.777], [4.749, 9.932, 12.453], [6.109, 5.636, 8.048], [7.339, 0.576, 7.776], [10.268, 3.526, 10.428], [2.779, 5.827, 8.654], [5.842, 5.8, 6.461], [6.678, 1.872, 8.543], [9.803, 2.257, 8.221], [6.895, 0.259, 6.218], [4.491, 8.814, 9.68], [2.552, 4.832, 14.9], [0.438, 6.256, 12.225], [10.271, 7.116, 8.433], [10.006, 3.238, 6.902], [2.277, 2.719, 12.542], [5.442, 3.523, 11.989], [5.298, 10.439, 6.22], [5.834, 5.752, 10.826], [6.816, 2.687, 11.639], [10.113, 4.796, 7.348], [2.876, 5.554, 7.054], [8.895, 7.682, 9.091], [6.943, 2.186, 10.094], [8.07, 3.684, 11.948], [8.63, 9.726, 12.417], [9.671, 8.711, 11.751], [10.158, 2.19, 12.692], [8.03, 8.326, 7.887], [4.408, 0.903, 12.988], [1.516, 6.285, 6.469], [6.128, 9.498, 13.24], [1.137, 1.651, 12.141], [4.183, 9.732, 8.386], [7.03, 1.361, 12.517], [0.881, 2.665, 6.253], [4.234, 6.1, 6.33], [9.317, 8.773, 10.178], [3.547, 8.95, 12.84], [4.943, 9.84, 10.849], [2.646, 6.319, 10.158], [3.01, 3.944, 6.86], [10.464, 6.344, 7.009], [6.355, 4.455, 5.646], [4.367, 0.51, 7.423], [10.422, 4.802, 12.67], [0.782, 1.203, 10.604], [6.387, 6.404, 9.459], [2.219, 2.569, 7.172], [7.271, 3.165, 6.06], [0.373, 2.349, 9.484], [5.743, 7.873, 9.314], [9.401, 7.14, 6.003], [5.075, 1.674, 8.326], [2.914, 8.225, 17.655], [9.02, 10.18, 25.234], [5.951, 3.533, 17.404], [3.271, 4.234, 20.577], [5.52, 8.717, 23.841], [8.792, 5.444, 21.66], [2.02, 0.94, 23.654], [2.021, 3.465, 23.842], [7.27, 0.974, 25.61], [5.616, 6.256, 21.426], [0.268, 9.768, 15.044], [6.925, 4.839, 21.79], [7.269, 7.598, 24.13], [3.768, 6.224, 25.602], [0.714, 7.556, 21.706], [2.048, 0.796, 21.614], [2.02, 10.182, 25.235], [3.771, 9.032, 25.662], [9.018, 0.934, 23.651], [1.812, 8.984, 13.749], [6.774, 10.171, 21.035], [7.843, 9.476, 18.425], [0.384, 2.075, 21.977], [0.253, 5.0, 22.125], [3.097, 1.741, 14.167], [3.77, 0.974, 25.606], [2.02, 8.715, 23.843], [8.76, 6.449, 19.901], [5.521, 6.191, 23.649], [1.9, 5.765, 21.453], [3.77, 2.349, 24.135], [9.02, 3.46, 23.846], [5.52, 4.933, 25.231], [7.267, 3.784, 25.661], [3.768, 7.6, 24.132], [5.479, 1.097, 21.558], [7.269, 9.032, 25.657], [5.09, 1.736, 17.516], [0.438, 9.994, 22.157], [0.271, 3.781, 25.661], [7.195, 2.14, 21.996], [5.521, 10.183, 25.234], [9.022, 8.711, 23.843], [0.267, 6.222, 25.611], [7.534, 8.611, 20.251], [8.251, 5.368, 17.468], [9.023, 6.184, 23.65], [3.764, 8.898, 19.654], [2.014, 6.188, 23.652], [3.771, 3.783, 25.66], [3.893, 10.188, 21.158], [2.267, 3.719, 16.512], [0.27, 7.595, 24.136], [5.71, 5.48, 19.328], [9.044, 2.033, 21.226], [1.627, 9.43, 20.169], [0.271, 9.031, 25.662], [7.269, 6.225, 25.602], [9.231, 2.628, 15.297], [2.02, 4.932, 25.234], [7.269, 2.347, 24.136], [0.803, 5.156, 19.686], [1.43, 2.156, 15.458], [0.27, 2.346, 24.135], [5.52, 3.466, 23.84], [5.474, 0.288, 16.04], [3.365, 3.144, 18.218], [7.297, 7.387, 21.939], [5.523, 0.94, 23.653], [9.02, 4.932, 25.234], [0.268, 0.972, 25.606], [2.628, 6.949, 19.59], [1.571, 0.523, 13.238], [4.408, 9.147, 16.16], [5.861, 5.513, 17.453], [1.634, 6.736, 13.3], [4.28, 10.29, 18.24], [3.02, 10.22, 15.227], [5.813, 5.562, 15.683], [2.23, 1.963, 19.963], [5.555, 7.912, 16.999], [3.691, 2.012, 22.12], [0.469, 3.967, 17.322], [8.265, 0.447, 18.289], [0.437, 8.943, 21.061], [3.73, 6.884, 21.943], [5.532, 7.948, 20.003], [9.04, 3.789, 20.357], [8.951, 0.941, 19.602], [4.798, 2.221, 19.822], [0.852, 6.785, 17.669], [3.145, 5.685, 17.446], [3.932, 2.48, 15.877], [3.212, 7.509, 14.982], [9.597, 8.891, 20.384], [3.385, 2.945, 19.768], [7.004, 1.28, 18.094], [3.372, 5.108, 10.965], [2.312, 6.832, 18.053], [9.823, 5.177, 18.524], [8.069, 0.257, 14.673], [9.995, 1.038, 15.163]]}, "run_times": ["melt and quench of 2 cells with the learned potential PET-MAD, 64 runs (174 atoms): 2,369 to 5,615 s each on 4 vCPUs (AMD EPYC, Intel Xeon).", "r²SCAN relaxation, 128 runs (174 atoms): 483 to 8,116 s each on 16 vCPUs (AMD EPYC, Intel Xeon).", "HSE06 single point, 4 runs (174 atoms): 619 to 844 s each on 16 vCPUs (AMD EPYC)."]}